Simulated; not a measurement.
{"material": "amorphous B₇₀Al₃₀ oxynitride with 32% N", "nominal_atomic_percent": {"Al": 13.08, "B": 30.53, "N": 18.05, "O": 38.35}, "how_its_cells_were_made": "The learned potential PET-MAD-S 1.6 cooled 6 melts of about 102 atoms (starting temperature 3200 to 3700 K) at 89 to 100 K/ps, with its pressure corrected to DFT's, to 45% of their starting temperature, and then to 300 K in a few ps. VASP, in r²SCAN+rVV10 without spin, then relaxed each glass's atoms and volume at 0 K. Springs kept the hot anions from pairing. So fast a quench leaves more disorder than a real glass has, and the composition may really crystallise or unmix.", "caution": "Some of these results are doubtful; see the notes after them.", "cell": "Number 5 of 6. One cell's values scatter about the glass's.", "atoms_in_the_cell": {"Al": 13, "B": 31, "N": 18, "O": 39}, "structure": {"method": "A learned potential's quench, last relaxed in r²SCAN+rVV10 by our DFT code.", "cubic_cell_side_angstrom": 10.551, "positions_angstrom": {"Al": [[6.43, 7.7, 6.96], [4.48, 9.15, 2.91], [7.44, 10.41, 2.59], [4.25, 7.98, 9.34], [3.49, 3.12, 2.22], [10.5, 2.21, 6.64], [0.9, 5.1, 7.19], [4.0, 6.23, 6.69], [10.22, 2.2, 9.86], [7.04, 1.27, 10.5], [8.33, 10.28, 5.77], [6.64, 9.88, 8.45], [0.22, 2.4, 2.31]], "B": [[8.18, 4.19, 2.42], [1.34, 3.3, 4.29], [10.12, 5.84, 9.55], [10.22, 4.27, 1.06], [10.24, 8.42, 5.44], [8.36, 1.7, 7.81], [7.78, 5.56, 5.41], [3.7, 10.31, 8.76], [1.57, 1.49, 4.23], [8.5, 5.97, 0.83], [4.29, 2.99, 9.98], [0.66, 9.95, 6.92], [5.93, 9.18, 0.62], [4.58, 6.95, 4.42], [1.88, 2.73, 10.5], [6.97, 3.37, 4.62], [3.66, 0.47, 4.84], [6.01, 2.07, 8.54], [8.1, 7.36, 9.44], [1.58, 7.75, 6.64], [2.87, 5.13, 4.06], [4.48, 3.65, 7.65], [8.75, 7.17, 3.78], [6.35, 2.45, 2.53], [9.45, 0.25, 1.16], [3.03, 9.69, 0.62], [8.62, 8.22, 1.38], [8.92, 6.13, 7.36], [5.28, 2.1, 5.99], [2.0, 6.45, 8.78], [1.86, 1.14, 8.38]], "N": [[9.72, 5.39, 0.32], [3.22, 2.9, 0.42], [0.62, 3.24, 0.6], [5.6, 2.32, 9.89], [10.06, 9.62, 6.18], [5.36, 2.53, 7.38], [8.69, 9.64, 1.46], [0.48, 2.25, 4.84], [2.22, 6.58, 7.21], [0.82, 5.68, 8.96], [3.09, 9.67, 9.87], [7.19, 3.43, 3.23], [9.55, 3.8, 2.26], [8.99, 6.45, 8.75], [8.18, 7.34, 0.33], [1.95, 2.5, 3.16], [1.39, 1.78, 9.49], [7.23, 1.16, 8.51]], "O": [[3.45, 4.72, 2.96], [0.84, 0.71, 7.41], [9.32, 2.53, 8.37], [8.76, 1.37, 6.53], [5.24, 8.13, 0.22], [7.79, 10.53, 4.2], [8.97, 7.39, 2.48], [3.43, 6.2, 4.8], [6.52, 10.09, 10.32], [5.36, 7.07, 5.55], [0.81, 7.62, 5.5], [7.39, 4.28, 5.59], [2.86, 6.97, 9.63], [8.09, 6.04, 4.19], [10.43, 0.74, 1.94], [4.99, 7.12, 7.92], [4.1, 1.53, 5.58], [7.27, 8.15, 8.67], [1.04, 3.42, 7.14], [9.82, 5.52, 6.59], [9.15, 8.05, 4.73], [7.06, 1.45, 1.78], [4.84, 9.66, 8.33], [1.62, 9.0, 7.24], [7.01, 9.43, 6.69], [3.14, 0.77, 8.06], [5.02, 2.38, 2.55], [9.0, 1.12, 0.08], [7.71, 6.41, 6.6], [5.96, 9.53, 1.99], [4.25, 4.53, 6.66], [1.73, 4.56, 4.67], [4.45, 10.06, 4.36], [2.27, 0.42, 4.62], [3.96, 3.81, 8.9], [3.1, 9.6, 1.89], [7.67, 5.21, 1.62], [4.7, 7.49, 3.24], [6.24, 2.29, 5.06]]}}, "density": {"method": "The volume that VASP's r²SCAN+rVV10 gave after the learned potential's quench.", "known_error": "It was 4% from the measured density (root mean square) in 45 oxide glasses and dense films.", "g_per_cm3": 2.21}, "thermal_conductivity": {"method": "Calculated by the harmonic theory of Allen and Feldman, in r²SCAN+rVV10 without spin, by our plane-wave PAW DFT code. That relaxed the cell's atoms again at its volume, to 0.003 eV/Å, and found its force constants by perturbation theory, at 500 eV and Γ. They were interpolated to 4×4×4 wavevectors, with the long-ranged forces of the Born charges. A mode's diffusivity sums its couplings to the others by the heat flux, and we gave that sum's delta function a Gaussian's standard deviation of 2 meV, which is four spacings of the lower half of the modes. The modes have Bose–Einstein statistics, and the structure is frozen at every temperature. Anharmonicity, the long free paths of sound waves, any electrons' heat and a film's interfaces are left out.", "known_error": "It usually reads low, and it failed its check on films. For about 55 bulk oxide glasses at room temperature, it gave a median 0.8 of the measured value, and 0.65 to 1.1 for eight in ten. About a quarter of those were measured as diffusivities, which we multiplied by our own heat capacities. For 19 oxide and nitride films the median was 0.8 too, but that range was 0.5 to 1.6, and it predicted the changes between one laboratory's films no better than assuming none. In–Zn and In–Ga–Zn oxides read 0.45 to 0.75, and no oxide of Hf or Zr could be checked. Other temperatures are nearly unchecked, and the cold values can be much lower still, as Si₃N₄'s was at 100 K.", "at_300_k_w_per_m_k": 0.834, "along_x_y_and_z_at_300_k_w_per_m_k": [0.772, 0.805, 0.926], "by_temperature_w_per_m_k": {"100 K": 0.348, "150 K": 0.512, "200 K": 0.643, "250 K": 0.749, "300 K": 0.834, "400 K": 0.961, "500 K": 1.05, "600 K": 1.11}}, "dielectric_response": {"method": "Perturbation theory in r²SCAN+rVV10 by our DFT code, on a shifted 2×2×2 mesh, with the ions' part from the harmonic modes at Γ. One soft mode can dominate that part in a cell.", "known_error": "These weren't themselves checked against measurements. In 356 oxide cells both constants were a median 2% above those of a method in VASP, whose static constant erred by about 25% against measured oxides. That one was 1.6 to 1.8 times too high for five of nine films with much La or Zr, and only 0.4 to 0.6 of the four highest measured constants, those of Nb₂O₅, SrTa₂O₆, LaLuO₃ and a bismuth borate.", "electronic_dielectric_constant": 2.67, "static_dielectric_constant": 4.97, "mean_born_charges_e": {"Al": 2.75, "B": 2.1, "N": -1.95, "O": -1.69}}, "notes_on_the_results": {"caution": ["In this cell, as last relaxed in r²SCAN+rVV10 by our DFT code, boron has only two neighbours within 2 Å at 1 of 31 sites. The learned potential's fast quench often leaves such atoms, which a real glass needn't have. In r²SCAN+rVV10, cells with them typically have a harmonic mode at 1,800 to 2,100 cm⁻¹, which cells without them lack."]}, "run_times": ["r²SCAN+rVV10 relaxation, perturbation theory with a field and Allen–Feldman sums in our DFT code (101 atoms): 316 s on 16 vCPUs (AMD EPYC)."]}